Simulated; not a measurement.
{"formula": "TaVC2", "space_group": "R-3m", "property": "magnetic ground state among collinear orders", "method": {"name": "r²SCAN", "program": "dft", "known_error": "On metals of V to Ni other than oxides and halides in our tests, it told rightly whether a magnet has a net moment or is an antiferromagnet in 82 of 96, made strong magnets' net moments 14% too large on average, and gave moments to 13 of 22 that have no magnetic order. Its competing phases and elements may have used one too. Put on one zero, their energies agreed within 0.13 meV per atom in nine of ten, but about one magnetic run in fifty ended in another state."}, "notes": ["The moments are spins alone, and a site's is that within a sphere whose radius is about 0.4 of its atom's shortest bond.", "The values with spin–orbit coupling rest on a further run, with no atom moved and the spins started along c. All the others leave it out.", "r²SCAN can give a metal moments that are too large, or that the real one lacks, and can choose the wrong order."], "caution": "Some of these results are doubtful; see the notes after them.", "values": {"magnetic_order": "antiferromagnetic", "kind_of_order_is_decided_in_this_method": true, "net_moment_μB_per_formula_unit": 0.0, "site_moments_μB": {"V": [0.57, -0.57]}, "with_spin_orbit": {"sizes_of_spin_moments_μB": {"V": 0.55}}, "without_it_on_the_same_k_points": {"sizes_of_spin_moments_μB": {"V": 0.55}}, "list_of_orders": [{"order": "the ground state's order (spins opposed in 2/3 of the V–V pairs at 3.07 Å and 2/3 at 5.25 Å)", "energy_meV_per_magnetic_atom": -11.6}, {"order": "parallel spins (0.3 μB on V)", "energy_meV_per_magnetic_atom": 0}, {"order": "spins opposed in 2/3 of the V–V pairs at 3.07 Å and 1/3 at 5.25 Å (0.4 μB on V)", "energy_meV_per_magnetic_atom": 0.1}, {"order": "no moments", "energy_meV_per_magnetic_atom": 3.9}]}, "structure": {"cell": {"a": 3.074, "c": 14.85}, "sites": [["Ta", "3a", 0, 0, 0], ["V", "3b", 0, 0, 0.5], ["C", "6c", 0, 0, 0.2466]], "relaxed_in": "r²SCAN", "starting_structure": "a calculated one from the Alexandria database"}, "ground_state": {"method": "r²SCAN", "program": "dft", "energy_above_hull_meV_per_atom": 62}, "notes_on_the_results": {"notes": ["By their coarse meshes of k-points, the list's energies can be several meV off.", "Spins are opposed in 2/3 of the V–V pairs at 3.07 Å. The spins form alternating (012) layers, 2.5 Å apart.", "This is the lowest state found from six collinear starts. The list's distances and energies, per V, are from rougher runs with fewer k-points, on the structure relaxed from parallel spins. With the two compared states relaxed and with the full k-points, this state lies 10.5 meV per V below the state without moments.", "In its magnetic order, a distortion strains the crystal by up to 0.2%, which is averaged out in the structure that is given."]}}